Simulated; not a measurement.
{"formula": "BiMoS", "space_group": "C2/m", "property": "relaxed structure and formation energy", "method": {"name": "r²SCAN+rVV10", "program": "our DFT code"}, "notes": ["A learned potential took the relaxation's first steps, and DFT finished it. No distortion of lower symmetry was looked for, except any that an order of spins or orbitals brings, so the crystal may be unstable against one.", "The values with spin–orbit coupling rest on a further run, with no atom moved. All the others leave it out. In our tests on six compounds, our DFT code and VASP differed by 0.01 eV per atom on average in the coupling's effect on the formation energy.", "The hull is built from a list of measured and predicted phases of these elements, in the same method. Most of those were relaxed by a learned potential and then loosely by DFT, which in a few left the potential's cell as it was.", "In our tests the cohesive energies of 22 transition metals missed by 0.4 eV per atom on average, and a compound carries its elements' errors in proportion.", "Without spin–orbit coupling, which lowers free atoms of Tl, Pb, Bi and Po, the cohesive energy is too high.", "The states at the Fermi level are averaged over about 0.1 eV.", "Our list of phases has no other structure of this formula, so none was compared."], "values": {"formation_energy_eV_per_atom": -0.439, "energy_above_hull_meV_per_atom": 56, "cohesive_energy_eV_per_atom": 4.31, "band_gap_eV": 0.0, "states_at_fermi_level_per_eV_per_atom": 0.25, "unenhanced_sommerfeld_coefficient_mJ_per_K2_per_mol_of_atoms": 0.59, "density_g_per_cm3": 8.51, "volume_Å3_per_atom": 21.92, "magnetic_order": "none", "formation_energy_with_spin_orbit_eV_per_atom": -0.426, "band_gap_with_spin_orbit_eV": 0.0, "states_at_fermi_level_with_spin_orbit_per_eV_per_atom": 0.27, "dimensions_of_bonding": 3, "is_polar": false, "nearest_neighbours_Å": {"Mo–S": 2.35, "Bi–Mo": 2.96}, "neighbours": {"Bi": "3 Mo (2 at 2.96 and 1 at 3.03 Å) and 5 Bi (2 at 3.24, 1 at 3.39 and 2 at 3.54 Å)", "Mo": "3 S (2 at 2.35 and 1 at 2.36 Å), 4 Mo (2 at 2.72 and 2 at 3.24 Å) and 3 Bi (2 at 2.96 and 1 at 3.03 Å)", "S": "3 Mo (2 at 2.35 and 1 at 2.36 Å)"}, "lowest_mixture_of_other_formulas": [{"formula": "MoS2", "space_group": "P6_3/mmc", "share_of_atoms": 0.5, "formation_energy_eV_per_atom": -0.991, "structure_is_from": "the Materials Project"}, {"formula": "Bi", "share_of_atoms": 0.333}, {"formula": "Mo", "share_of_atoms": 0.167}], "energy_above_that_mixture_meV_per_atom": 56}, "structure": {"cell": {"a": 13.022, "b": 3.24, "c": 6.702, "beta": 111.49}, "sites": [["Bi", "4i", 0.1248, 0, 0.4748], ["Mo", "4i", 0.2382, 0, 0.1528], ["S", "4i", 0.3906, 0, 0.042]], "relaxed_in": "r²SCAN+rVV10", "before_relaxation": {"source": "a calculated one from the Alexandria database", "space_group": "C2/m", "cell": {"a": 13.259, "b": 3.259, "c": 6.772, "beta": 110.24}, "sites": [["Bi", "4i", 0.1269, 0, 0.4794], ["Mo", "4i", 0.2384, 0, 0.1532], ["S", "4i", 0.3877, 0, 0.0353]]}}, "notes_on_the_results": {"notes": ["Through its 3 S, Mo shares edges with 2 Mo, and corners with 2 Mo (Mo–S–Mo 87°). That count leaves out Bi.", "The formation energy is relative to rhombohedral Bi, bcc Mo and orthorhombic S₈.", "No lower state came from starting with parallel spins.", "Its electrons could fill whole bands, but these overlap the next by at least 1.81 eV."], "on_the_method": {"known_error": "On compounds with a large volume per atom in our tests, it missed measured formation enthalpies by 0.06 eV per atom and volumes by 1.7% on average. Its competing phases and elements may have used any of our builds. Put on one zero, their energies agreed within 0.13 meV per atom in nine of ten, but about one magnetic run in fifty ended in another state."}}, "run_times": {"relaxation_and_ground_state": ["The learned potential PET-MAD, first guess at the structure, which DFT may not use (6 atoms): 13 s on 4 vCPUs (AMD EPYC).", "Our DFT code, r²SCAN+rVV10 single point, 2 runs (6 atoms): 7 s (80 k-points, spin-polarised) and 27 s (288 k-points, light settings) on 4 vCPUs (Intel Xeon).", "Our DFT code, r²SCAN+rVV10 single point, 3 runs (6 atoms): from 6 s (288 k-points, spin-polarised, light settings) to 19 s (756 k-points) on 16 vCPUs (Intel Xeon), summing to 38 s.", "Our DFT code, r²SCAN+rVV10 relaxation, 2 runs (6 atoms): 10 s (288 k-points, 9 steps) and 26 s (756 k-points, 6 steps) on 16 vCPUs (Intel Xeon).", "Our DFT code, r²SCAN+rVV10 single point with band energies (6 atoms, 384 k-points, bands at 432 k-points): 9 s on 16 vCPUs (Intel Xeon).", "Our DFT code, r²SCAN+rVV10 single point with density of states (6 atoms, 200 k-points, 1,600-point k-mesh for the density of states): 13 s on 16 vCPUs (Intel Xeon).", "Our DFT code, r²SCAN+rVV10+SOC single point with density of states (6 atoms, 200 k-points, 1,600-point k-mesh for the density of states): 39 s on 16 vCPUs (Intel Xeon).", "Together these used 39 vCPU-minutes."]}}